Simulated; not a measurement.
{"formula": "Ce2SiBr2", "space_group": "R-3m", "property": "altermagnetism and spin splitting", "method": {"name": "r²SCAN+rVV10", "program": "dft", "known_error": "Its classing of a given order agreed with a second analysis for all 137 antiferromagnets in our tests, so it is as sure as the calculated order and structure."}, "notes": ["These values belong to the calculated collinear order, which may well not be the real one, and another order would have others.", "In the calculated order, spins are opposed in all of the Ce–Ce pairs at 4.19 Å and in none at 4.32 Å. The real crystal's pattern can be another.", "The remaining notes are on the crystal's structure and ground state.", "r²SCAN leaves the 4f electron of trivalent Ce at the Fermi level, which can make an insulator a metal. A partly filled 4f shell has several states in r²SCAN, and a calculation can end in one that is up to 0.1 eV per atom above the lowest.", "Beside the open 4f shell of trivalent Ce, Eu or Yb, the gap in r²SCAN+rVV10 usually opens at the 4f levels, and was 4 to 8 times too narrow in our tests on five oxides.", "r²SCAN+rVV10 can choose the wrong magnetic order, or give one to a crystal that really has none."], "caution": "The crystal's structure or ground state is in some doubt; see the notes after the results.", "structure": {"cell": {"a": 4.322, "c": 29.783}, "sites": [["Ce", "6c", 0, 0, 0.3899], ["Si", "3a", 0, 0, 0], ["Br", "6c", 0, 0, 0.2174]], "relaxed_in": "r²SCAN+rVV10", "starting_structure": "a calculated one from the Open Quantum Materials Database"}, "values": {"is_altermagnet": false, "largest_spin_moment_within_a_sphere_μB": 1.01}, "ground_state": {"method": "r²SCAN+rVV10", "program": "dft", "energy_above_hull_meV_per_atom": 11, "magnetic_order": "antiferromagnetic", "kind_of_order_is_decided_in_this_method": false}, "notes_on_the_results": {"notes": ["It isn't an altermagnet, since a translation takes one spin's atoms to the other's, which makes the two spins' bands the same at every k-point. None of the orders that were searched is one.", "The remaining notes are on the crystal's structure and ground state.", "The magnetic order is undecided, since the states that were compared may fill their orbitals differently."]}}